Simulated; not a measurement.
{"material": "Rh(001) on ReO₃(110) (rhenium trioxide structure)", "family": "metal films on metallic oxides", "design": {"metal": "Rh(001)", "substrate": "ReO3(110)"}, "interface": "Rh(001) on ReO₃(110) (rhenium trioxide structure)", "metal_structure": "fcc", "model": "A clean film on a clean face, at 0 K. It is strained to a common cell with at least six of its atoms to a layer, and never to a smaller one or a multiple of that, even where the two lattices match, so it usually meets the face at many different sites. The work of adhesion is the work to part them, or twice the metal's surface energy if that is less. The contact angle follows from it by the Young–Dupré equation.", "method": "r²SCAN+rVV10 with PAW at 450 eV, in the DFT code. The learned potential PET-MAD searched for the face's reconstruction and the film's placing, and DFT relaxed the lowest that it found, with the ceramic's lower half held and the film's outer layers rigid. There is no dipole correction. The ceramic's surface energy is that of the lowest reconstruction that PET-MAD found in short searches of the face's smallest cell and of larger ones, by r²SCAN+rVV10, with its own PAW datasets and a smooth cutoff centred on 540 eV. It was relaxed on the slab's top, and the underside's share was taken off, so that the value is for a slab with it on both faces. A longer search might lower it. Each material's crystal, the ceramic's surface energy, the metal's and an insulator's band edges were calculated once beforehand, and aren't among this design's timed runs. The crystals and edges are from the DFT code, and a surface energy whose method isn't given above is from the DFT code.", "check_against_measurements": {"summary": "No measurement of wetting was found for these crystals, so the values are unchecked. On insulating oxides and halides, the same method's changes were 0.73 J/m² off, against 0.84 for predicting none.", "properties": {}}, "known_limit": "There is no Hubbard U, and no spin unless the metal is a magnet, so the oxide's metal ions at the cut face may be poorly described.", "warnings": ["This face is polar, so half of its outermost plane was moved to the slab's other side. A real one may be compensated otherwise."], "caution": "Some of these results are doubtful; see the notes after them.", "work_of_adhesion_J_per_m2": null, "work_to_part_J_per_m2": null, "work_to_part_before_sides_relax_J_per_m2": null, "work_to_part_by_PET_MAD_J_per_m2": null, "given_back_as_sides_relax_J_per_m2": null, "contact_angle_degrees": null, "metal_surface_energy_J_per_m2": 3.08, "ceramic_surface_energy_mean_of_both_faces_J_per_m2": 0.85, "first_layer_above_highest_ceramic_atom_angstrom": 1.5, "first_layer_to_nearest_ceramic_atom": {"Rh–O": {"least_angstrom": 1.98, "mean_angstrom": 2.36, "film_atoms": 14, "film_atoms_near_the_least": 10, "near_means_within_angstrom": 0.35}, "Rh–Re": {"least_angstrom": 3.25, "mean_angstrom": 3.7, "film_atoms": 14, "film_atoms_near_the_least": 5, "near_means_within_angstrom": 0.35}}, "in_the_top_angstrom_of_a_cell_of_the_bare_face": "1 O, for the reconstruction under the film", "area_angstrom2": 98.9, "film_principal_strains": [-0.0026, -0.0126], "angle_as_laid_between_film_shortest_in_plane_bond_and_face_shortest_repeat_degrees": 0.0, "k_mesh": [5, 2, 1], "crystals": ["ReO₃ is indexed in Pm-3m, with a = 3.740 Å, as DFT relaxed it. It started from the Crystallography Open Database's entry 1010031, which PET-MAD relaxed first."], "structure_relaxed_by_PET_MAD": {"cell_angstrom": [[-5.29, 0.0, 0.0], [0.0, -18.702, 0.0], [0.0, 0.0, 29.443]], "elements": ["O", "O", "O", "O", "O", "Re", "Re", "Re", "Re", "Re", "O", "O", "O", "O", "O", "O", "O", "O", "O", "O", "O", "O", "O", "O", "O", "Re", "Re", "Re", "Re", "Re", "O", "O", "O", "O", "O", "O", "O", "O", "O", "O", "O", "O", "O", "O", "O", "Re", "Re", "Re", "Re", "Re", "O", "O", "O", "O", "O", "O", "O", "O", "O", "O", "O", "O", "O", "O", "O", "Re", "Re", "Re", "Re", "Re", "O", "O", "O", "O", "O", "O", "O", "O", "O", "O", "Rh", "Rh", "Rh", "Rh", "Rh", "Rh", "Rh", "Rh", "Rh", "Rh", "Rh", "Rh", "Rh", "Rh", "Rh", "Rh", "Rh", "Rh", "Rh", "Rh", "Rh", "Rh", "Rh", "Rh", "Rh", "Rh", "Rh", "Rh", "Rh", "Rh", "Rh", "Rh", "Rh", "Rh", "Rh", "Rh", "Rh", "Rh", "Rh", "Rh", "Rh", "Rh", "Rh", "Rh", "Rh", "Rh", "Rh", "Rh", "Rh", "Rh", "Rh", "Rh", "Rh", "Rh", "Rh", "Rh"], "positions_angstrom": [[-0.023, -14.96, 5.5], [-0.023, -11.22, 5.5], [-0.023, -7.48, 5.5], [-0.023, -3.739, 5.5], [-0.023, -18.7, 5.5], [-5.28, -14.964, 7.196], [-5.28, -11.224, 7.196], [-5.28, -7.484, 7.196], [-5.28, -3.743, 7.196], [-5.28, -0.003, 7.196], [-5.279, -13.092, 7.261], [-5.279, -9.351, 7.261], [-5.279, -5.611, 7.261], [-5.279, -1.871, 7.261], [-5.279, -16.832, 7.261], [-3.839, -14.961, 8.269], [-3.839, -11.221, 8.269], [-3.839, -7.48, 8.269], [-3.839, -3.74, 8.269], [-3.839, -18.701, 8.269], [-1.383, -14.961, 8.324], [-1.383, -11.221, 8.324], [-1.383, -7.48, 8.324], [-1.383, -3.74, 8.324], [-1.383, -18.701, 8.324], [-2.642, -14.961, 9.772], [-2.642, -11.221, 9.772], [-2.642, -7.48, 9.772], [-2.642, -3.74, 9.772], [-2.642, -18.701, 9.772], [-2.646, -13.091, 9.753], [-2.646, -9.35, 9.753], [-2.646, -5.61, 9.753], [-2.646, -1.87, 9.753], [-2.646, -16.831, 9.753], [-1.322, -14.961, 11.059], [-1.322, -11.221, 11.059], [-1.322, -7.481, 11.059], [-1.322, -3.74, 11.059], [-1.322, 0.0, 11.059], [-3.967, -14.961, 11.059], [-3.967, -11.221, 11.059], [-3.967, -7.481, 11.059], [-3.967, -3.74, 11.059], [-3.967, 0.0, 11.059], [-0.01, -14.966, 12.365], [-0.01, -11.22, 12.365], [0.013, -7.483, 12.365], [-0.008, -3.742, 12.379], [0.012, -0.0, 12.365], [-5.343, -13.093, 12.414], [-5.252, -9.35, 12.388], [-5.3, -5.614, 12.407], [-5.304, -1.87, 12.408], [-5.25, -16.836, 12.387], [-4.032, -14.915, 13.8], [-4.031, -11.272, 13.8], [-3.995, -7.453, 13.795], [-4.008, -3.741, 13.81], [-3.996, -18.737, 13.796], [-1.307, -15.066, 13.778], [-1.305, -11.124, 13.779], [-1.273, -7.533, 13.799], [-1.302, -3.746, 13.792], [-1.274, -18.645, 13.798], [-2.685, -14.947, 14.966], [-2.684, -11.237, 14.963], [-2.605, -7.498, 14.976], [-2.676, -3.741, 15.004], [-2.605, -18.686, 14.976], [-2.513, -13.093, 14.927], [-2.732, -9.368, 15.066], [-2.606, -5.623, 15.08], [-2.598, -1.859, 15.078], [-2.738, -16.815, 15.069], [-3.304, -14.793, 16.696], [-3.302, -11.395, 16.693], [-2.005, -7.608, 16.717], [-3.359, -3.741, 16.714], [-2.004, 0.127, 16.715], [-4.588, -19.749, 18.312], [-4.588, -17.129, 18.313], [-4.618, -14.44, 18.251], [-4.616, -11.74, 18.251], [-4.588, -9.051, 18.313], [-4.588, -6.429, 18.313], [-4.656, -22.44, 18.254], [-7.23, -19.819, 18.304], [-7.219, -17.112, 18.263], [-7.201, -14.446, 18.187], [-7.201, -11.732, 18.19], [-7.218, -9.067, 18.263], [-7.231, -6.36, 18.305], [-7.211, -22.44, 18.188], [-5.929, -21.126, 20.115], [-5.911, -18.434, 20.172], [-5.93, -15.744, 20.113], [-5.923, -13.087, 20.036], [-5.931, -10.431, 20.114], [-5.911, -7.742, 20.172], [-5.929, -5.049, 20.114], [-3.279, -21.101, 20.148], [-3.27, -18.434, 20.172], [-3.267, -15.77, 20.136], [-3.276, -13.088, 20.146], [-3.268, -10.405, 20.136], [-3.27, -7.741, 20.172], [-3.278, -5.074, 20.149], [-4.598, -19.767, 22.049], [-4.598, -17.096, 22.049], [-4.598, -14.424, 22.049], [-4.598, -11.752, 22.049], [-4.598, -9.08, 22.049], [-4.598, -6.409, 22.049], [-4.598, -22.439, 22.049], [-7.243, -19.767, 22.049], [-7.243, -17.096, 22.049], [-7.243, -14.424, 22.049], [-7.243, -11.752, 22.049], [-7.243, -9.08, 22.049], [-7.243, -6.409, 22.049], [-7.243, -22.439, 22.049], [-5.92, -21.103, 23.943], [-5.92, -18.431, 23.943], [-5.92, -15.76, 23.943], [-5.92, -13.088, 23.943], [-5.92, -10.416, 23.943], [-5.92, -7.745, 23.943], [-5.92, -5.073, 23.943], [-3.276, -21.103, 23.943], [-3.276, -18.431, 23.943], [-3.276, -15.76, 23.943], [-3.276, -13.088, 23.943], [-3.276, -10.416, 23.943], [-3.276, -7.745, 23.943], [-3.276, -5.073, 23.943]]}, "structure_relaxed_by_DFT": {"cell_angstrom": [[-5.29, 0.0, 0.0], [0.0, -18.702, 0.0], [0.0, 0.0, 29.443]], "elements": ["O", "O", "O", "O", "O", "Re", "Re", "Re", "Re", "Re", "O", "O", "O", "O", "O", "O", "O", "O", "O", "O", "O", "O", "O", "O", "O", "Re", "Re", "Re", "Re", "Re", "O", "O", "O", "O", "O", "O", "O", "O", "O", "O", "O", "O", "O", "O", "O", "Re", "Re", "Re", "Re", "Re", "O", "O", "O", "O", "O", "O", "O", "O", "O", "O", "O", "O", "O", "O", "O", "Re", "Re", "Re", "Re", "Re", "O", "O", "O", "O", "O", "O", "O", "O", "O", "O", "Rh", "Rh", "Rh", "Rh", "Rh", "Rh", "Rh", "Rh", "Rh", "Rh", "Rh", "Rh", "Rh", "Rh", "Rh", "Rh", "Rh", "Rh", "Rh", "Rh", "Rh", "Rh", "Rh", "Rh", "Rh", "Rh", "Rh", "Rh", "Rh", "Rh", "Rh", "Rh", "Rh", "Rh", "Rh", "Rh", "Rh", "Rh", "Rh", "Rh", "Rh", "Rh", "Rh", "Rh", "Rh", "Rh", "Rh", "Rh", "Rh", "Rh", "Rh", "Rh", "Rh", "Rh", "Rh", "Rh"], "positions_angstrom": [[-0.023, -14.96, 5.5], [-0.023, -11.22, 5.5], [-0.023, -7.48, 5.5], [-0.023, -3.739, 5.5], [-0.023, -18.7, 5.5], [-5.28, -14.964, 7.196], [-5.28, -11.224, 7.196], [-5.28, -7.484, 7.196], [-5.28, -3.743, 7.196], [-5.28, -0.003, 7.196], [-5.279, -13.092, 7.261], [-5.279, -9.351, 7.261], [-5.279, -5.611, 7.261], [-5.279, -1.871, 7.261], [-5.279, -16.832, 7.261], [-3.839, -14.961, 8.269], [-3.839, -11.221, 8.269], [-3.839, -7.48, 8.269], [-3.839, -3.74, 8.269], [-3.839, -18.701, 8.269], [-1.383, -14.961, 8.324], [-1.383, -11.221, 8.324], [-1.383, -7.48, 8.324], [-1.383, -3.74, 8.324], [-1.383, -18.701, 8.324], [-2.642, -14.961, 9.772], [-2.642, -11.221, 9.772], [-2.642, -7.48, 9.772], [-2.642, -3.74, 9.772], [-2.642, -18.701, 9.772], [-2.646, -13.091, 9.753], [-2.646, -9.35, 9.753], [-2.646, -5.61, 9.753], [-2.646, -1.87, 9.753], [-2.646, -16.831, 9.753], [-1.322, -14.961, 11.059], [-1.322, -11.221, 11.059], [-1.322, -7.481, 11.059], [-1.322, -3.74, 11.059], [-1.322, 0.0, 11.059], [-3.967, -14.961, 11.059], [-3.967, -11.221, 11.059], [-3.967, -7.481, 11.059], [-3.967, -3.74, 11.059], [-3.967, 0.0, 11.059], [-0.012, -14.964, 12.368], [-0.012, -11.217, 12.368], [0.021, -7.484, 12.364], [-0.021, -3.74, 12.376], [0.021, 0.004, 12.364], [-5.341, -13.091, 12.405], [-5.251, -9.352, 12.376], [-5.301, -5.609, 12.398], [-5.301, -1.87, 12.397], [-5.251, -16.829, 12.376], [-4.019, -14.899, 13.784], [-4.018, -11.281, 13.783], [-3.989, -7.46, 13.77], [-4.028, -3.739, 13.802], [-3.989, -18.721, 13.771], [-1.318, -15.071, 13.757], [-1.316, -11.109, 13.759], [-1.305, -7.538, 13.754], [-1.336, -3.739, 13.756], [-1.305, -18.643, 13.753], [-2.683, -14.945, 14.954], [-2.683, -11.234, 14.954], [-2.586, -7.496, 14.96], [-2.698, -3.739, 14.979], [-2.586, -18.683, 14.959], [-2.451, -13.09, 14.925], [-2.747, -9.368, 15.1], [-2.611, -5.623, 15.085], [-2.611, -1.855, 15.085], [-2.748, -16.811, 15.098], [-3.375, -14.766, 16.659], [-3.376, -11.414, 16.659], [-1.827, -7.615, 16.643], [-3.397, -3.739, 16.681], [-1.827, 0.139, 16.643], [-4.61, -19.75, 18.24], [-4.609, -17.132, 18.235], [-4.667, -14.433, 18.17], [-4.667, -11.742, 18.17], [-4.609, -9.043, 18.235], [-4.61, -6.426, 18.24], [-4.68, -22.438, 18.19], [-7.261, -19.82, 18.212], [-7.246, -17.11, 18.173], [-7.228, -14.443, 18.109], [-7.228, -11.732, 18.108], [-7.247, -9.066, 18.173], [-7.261, -6.356, 18.212], [-7.228, -22.439, 18.14], [-5.946, -21.119, 20.058], [-5.931, -18.432, 20.098], [-5.946, -15.753, 20.055], [-5.962, -13.088, 19.996], [-5.946, -10.423, 20.054], [-5.931, -7.744, 20.098], [-5.947, -5.057, 20.059], [-3.302, -21.094, 20.086], [-3.296, -18.433, 20.092], [-3.292, -15.778, 20.064], [-3.311, -13.088, 20.076], [-3.292, -10.398, 20.064], [-3.296, -7.742, 20.092], [-3.302, -5.082, 20.085], [-4.62, -19.767, 21.977], [-4.62, -17.095, 21.977], [-4.62, -14.424, 21.977], [-4.62, -11.752, 21.977], [-4.62, -9.08, 21.977], [-4.62, -6.408, 21.977], [-4.62, -22.438, 21.977], [-7.265, -19.767, 21.977], [-7.265, -17.095, 21.977], [-7.265, -14.424, 21.977], [-7.265, -11.752, 21.977], [-7.265, -9.08, 21.977], [-7.265, -6.408, 21.977], [-7.265, -22.438, 21.977], [-5.943, -21.103, 23.871], [-5.943, -18.431, 23.871], [-5.943, -15.759, 23.871], [-5.943, -13.088, 23.871], [-5.943, -10.416, 23.871], [-5.943, -7.744, 23.871], [-5.943, -5.073, 23.871], [-3.298, -21.103, 23.871], [-3.298, -18.431, 23.871], [-3.298, -15.759, 23.871], [-3.298, -13.088, 23.871], [-3.298, -10.416, 23.871], [-3.298, -7.744, 23.871], [-3.298, -5.073, 23.871]]}, "notes_on_the_results": {"warnings": ["The film wasn't laid on the reconstruction whose surface energy is given, but on a costlier one. On the lower one its height, its structure and any barrier could differ a good deal."], "why_null": "Values of work_of_adhesion_J_per_m2, work_to_part_J_per_m2, work_to_part_before_sides_relax_J_per_m2, work_to_part_by_PET_MAD_J_per_m2, given_back_as_sides_relax_J_per_m2 and contact_angle_degrees that aren't known to be sound are left out."}, "run_times": ["search of a film's placings with PET-MAD (136 atoms): 198 s on 16 vCPUs (AMD EPYC).", "r²SCAN+rVV10 relaxation of a slab, 5 runs (56 to 136 atoms): 42 to 746 s each on 16 vCPUs (AMD EPYC, Intel Xeon)."]}